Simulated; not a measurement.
{"formula": "Mo2GaC", "space_group": "R3m", "property": "relaxed structure and formation energy", "method": {"name": "r²SCAN", "program": "dft", "known_error": "On alloys and other crystals with few anions or none in our tests, it missed measured formation enthalpies by 0.05 eV per atom and volumes by 1.5% on average. Its competing phases and elements may have used any of our builds. Put on one zero, their energies agreed within 0.13 meV per atom in nine of ten, but about one magnetic run in fifty ended in another state."}, "notes": ["A learned potential took the relaxation's first steps, and DFT finished it. No distortion of lower symmetry was looked for, except any that an order of spins or orbitals brings, so the crystal may be unstable against one.", "The hull is built from a list of measured and predicted phases of these elements, in the same method. Most of those were relaxed by a learned potential and then loosely by DFT, which in a few left the potential's cell as it was.", "In our tests the cohesive energies of 22 transition metals missed by 0.4 eV per atom on average, and a compound carries its elements' errors in proportion.", "The states at the Fermi level are averaged over about 0.1 eV.", "A label such as Mo1 counts that element's sites, in the structure's order.", "The formation energy is relative to bcc Mo, α-Ga and graphite."], "values": {"formation_energy_eV_per_atom": -0.122, "energy_above_hull_meV_per_atom": 50, "cohesive_energy_eV_per_atom": 5.55, "band_gap_eV": 0.0, "states_at_fermi_level_per_eV_per_atom": 0.45, "unenhanced_sommerfeld_coefficient_mJ_per_K2_per_mol_of_atoms": 1.06, "density_g_per_cm3": 8.64, "volume_Å3_per_atom": 13.14, "magnetic_order": "none", "dimensions_of_bonding": 3, "is_polar": true, "nearest_neighbours_Å": {"Mo–C": 2.11, "Mo–Ga": 2.73}, "neighbours": {"Mo1": "3 C at 2.12 Å, 3 Ga at 2.73 Å and 9 Mo (3 at 2.96 and 6 at 3.02 Å)", "Mo2": "3 C at 2.11 Å, 3 Ga at 2.77 Å and 9 Mo (3 at 2.96 and 6 at 3.02 Å)", "Ga": "6 Mo (3 at 2.73 and 3 at 2.77 Å) and 6 Ga at 3.02 Å", "C": "6 Mo (3 at 2.11 and 3 at 2.12 Å) [CMo₆ octahedron]"}, "lowest_mixture_of_other_formulas": [{"formula": "MoC", "space_group": "P-6m2", "share_of_atoms": 0.5, "formation_energy_eV_per_atom": -0.159, "structure_is_from": "the Materials Project"}, {"formula": "MoGa2", "space_group": "Cmcm", "share_of_atoms": 0.3, "formation_energy_eV_per_atom": -0.184, "structure_is_from": "Alexandria"}, {"formula": "Mo3Ga", "space_group": "Pm-3n", "share_of_atoms": 0.2, "formation_energy_eV_per_atom": -0.187, "structure_is_from": "the Materials Project"}], "energy_above_that_mixture_meV_per_atom": 50}, "measured": ["Measured on Mo2GaC (MAX phase, P63/mmc): band gap 0 eV (a metal, no gap).", "Measured on Mo2GaC (P63/mmc): density 8.79 g/cm³ (theoretical density from lattice parameters)."], "structure": {"cell": {"a": 3.024, "c": 19.915}, "sites": [["Mo", "3a", 0, 0, 0], ["Mo", "3a", 0, 0, 0.2132], ["Ga", "3a", 0, 0, 0.4388], ["C", "3a", 0, 0, 0.6063]], "relaxed_in": "r²SCAN", "before_relaxation": {"source": "a calculated one from the Alexandria database", "space_group": "R3m", "cell": {"a": 3.049, "c": 20.021}, "sites": [["Mo", "3a", 0, 0, 0], ["Mo", "3a", 0, 0, 0.2142], ["Ga", "3a", 0, 0, 0.4394], ["C", "3a", 0, 0, 0.6067]]}}, "notes_on_the_results": {"notes": ["Through its 3 C, each Mo shares edges with 3 Mo, and corners with 9 Mo (Mo–C–Mo 91 to 180°). That count leaves out Ga.", "Another structure of this formula, one from the Materials Project in space group P6_3/mmc, lies 3 meV per atom below the crystal, which counts as a tie, and has nearly the same volume.", "No lower state came from starting with parallel or opposed spins."]}, "run_times": {"relaxation_and_ground_state": ["The learned potential PET-MAD, first guess at the structure, which DFT may not use (4 atoms): 13 s on 4 vCPUs (AMD EPYC).", "r²SCAN single point, 9 runs: from 5 s (4 atoms, 784 k-points, light settings) to 13 s (8 atoms, 361 k-points, spin-polarised, light settings) on 4 vCPUs (AMD EPYC), summing to 78 s.", "r²SCAN single point, 2 runs (8 atoms, 392 k-points, spin-polarised, light settings): 7 to 8 s each on 16 vCPUs (AMD EPYC).", "r²SCAN relaxation (4 atoms, 784 k-points, 5 steps): 10 s on 4 vCPUs (AMD EPYC).", "r²SCAN relaxation (4 atoms, 4,624 k-points, 5 steps): 13 s on 16 vCPUs (AMD EPYC).", "r²SCAN single point with band energies (4 atoms, 1,024 k-points, bands at 438 k-points): 16 s on 4 vCPUs (AMD EPYC).", "Together these used 15 vCPU-minutes."]}}